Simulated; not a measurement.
{"formula": "Sr2CuUS5", "space_group": "Cmc2_1", "property": "magnetic ground state among collinear orders", "method": {"name": "r²SCAN", "program": "dft", "known_error": "On compounds of Ce, Yb and the actinides in our tests, it told rightly whether a magnet has a net moment or is an antiferromagnet in 29 of 41, and gave moments to 30 of 43 that have no magnetic order. Its competing phases and elements may have used any of our builds. Put on one zero, their energies agreed within 0.13 meV per atom in nine of ten, but about one magnetic run in fifty ended in another state."}, "notes": ["The moments are spins alone, and a site's is that within a sphere whose radius is about 0.4 of its atom's shortest bond.", "A label such as S1 counts that element's sites, in the structure's order.", "The values with spin–orbit coupling rest on a further run, with no atom moved and the spins started along c. All the others leave it out. A small change in an actinide's spin doesn't show that the coupling matters little.", "A partly filled 5f shell has several states in r²SCAN, and a calculation can end in one that is up to 0.1 eV per atom above the lowest, with another gap and another ranking of the magnetic orders.", "The moments on uranium are the spins alone, without the orbital moment, which opposes the spin and is usually as large or larger. The real moments on uranium, and their order, may be quite different, or they may vanish.", "r²SCAN puts the filled 5f levels of uranium too high and the empty ones too low, so the real gap may be much wider than r²SCAN's.", "The ground state's band edges weren't searched for again with spin–orbit coupling, so its gap with that may be too wide. The ground state's two gaps alone don't show whether spin–orbit coupling has inverted the bands."], "caution": "Some of these results are doubtful; see the notes after them.", "values": {"magnetic_order": "antiferromagnetic", "kind_of_order_is_decided_in_this_method": true, "net_moment_μB_per_formula_unit": 0.0, "site_moments_μB": {"U": [1.24, -1.24], "S1": [0.08, -0.08], "S4": [0.06, -0.06]}, "with_spin_orbit": {"sizes_of_spin_moments_μB": {"U": 1.11}}, "without_it_on_the_same_k_points": {"sizes_of_spin_moments_μB": {"U": 1.24}}, "list_of_orders": [{"order": "spins opposed in none of the U–U pairs at 4.03 Å, half at 6.74 Å and all at 8.76 Å", "energy_meV_per_magnetic_atom": -0.9}, {"order": "spins opposed in none of the U–U pairs at 4.03 Å, half at 6.74 Å and none at 8.76 Å", "energy_meV_per_magnetic_atom": -0.9}, {"order": "spins opposed in none of the U–U pairs at 4.03 Å, all at 6.74 Å and all at 8.76 Å", "energy_meV_per_magnetic_atom": -0.6}, {"order": "parallel spins", "energy_meV_per_magnetic_atom": 0}, {"order": "the ground state's order (spins opposed in all of the U–U pairs at 4.03 Å, half at 6.74 Å and half at 8.76 Å)", "energy_meV_per_magnetic_atom": 2.9}]}, "structure": {"cell": {"a": 4.028, "b": 17.028, "c": 12.413}, "sites": [["Sr", "4a", 0, 0.1062, 0], ["Sr", "4a", 0, 0.1138, 0.3548], ["Cu", "4a", 0, 0.4332, 0.2596], ["U", "4a", 0, 0.1997, 0.6658], ["S", "4a", 0, 0.0511, 0.6651], ["S", "4a", 0, 0.2938, 0.0216], ["S", "4a", 0, 0.3013, 0.31], ["S", "4a", 0, 0.352, 0.6749], ["S", "4a", 0, 0.5006, 0.417]], "relaxed_in": "r²SCAN", "starting_structure": "a calculated one from the Alexandria database"}, "ground_state": {"method": "r²SCAN", "program": "dft", "energy_above_hull_meV_per_atom": 0}, "notes_on_the_results": {"notes": ["By their coarse meshes of k-points, the list's energies can be several meV off.", "Spins are opposed in all of the U–U pairs at 4.03 Å. The spins form (110) layers 1.6 to 2.4 Å apart, two up and two down.", "This is the lowest state found from eight collinear starts. The list's distances and energies, per U, are from rougher runs with fewer k-points, on the structure relaxed from parallel spins. With the two compared states relaxed and with the full k-points, this state lies 5.4 meV per U below parallel spins. The order that is lowest in the list has no final run to set against this one, so the pattern of the opposed spins is in doubt. The list leaves out further states, from +1.3 up."]}}